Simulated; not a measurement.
{"formula": "Ni3(AsO4)2", "space_group": "P-1", "property": "orbital make-up of the electronic states", "method": {"name": "r²SCAN+U (U = 2.4 eV on Ni), with Löwdin's projections of the states", "program": "our DFT code", "known_error": "In our tests on eleven compounds of Cr to Ni, VASP's U, which acts on other orbitals than our DFT code's, gave the d states 1 to 9 points more of the valence edge, in one made the lowest empty state another band's, and moved the d states' centre up by up to 0.4 eV and the anion's p down by up to 0.6 in the five where those were compared, while another choice of orbitals often changes a share by 10 to 60% of itself."}, "notes": ["Our DFT code projects the states on free atoms' orbitals, made orthogonal by Löwdin's method, and our own script averages over energy, so counts and shares are approximate.", "A shell's centre is the mean energy of the middle 80% of its filled states, over all its element's atoms, and its marks are the means around their 10% and 90% points. Its count includes its share of the bonds, so a formally empty shell has one too.", "What a shell has below the lowest energy that is counted, as in the 2s bands of N, O and F, is left out, so its count can be short.", "Energies are from the valence-band top, and states are counted down to −12 eV, or −17 for As 4s. A shell may have gaps between its marks, so its centre is a mean and needn't be a level. Weight in a distant band can pull a mark far out, and the centre too.", "The U lowers the filled states of the shell that it acts on and raises the empty ones, so these figures depend on its size.", "The shares of the highest filled and the lowest empty state are means over any states that are degenerate with them. Those within 0.3 eV can differ, since a flatter band nearby can outweigh that state.", "The remaining notes are on the crystal's structure and ground state.", "In our tests on oxides of divalent Mn or Ni, the gap in r²SCAN with a U was mostly too narrow, by up to 1.8 eV.", "r²SCAN+U can choose the wrong magnetic order, or give one to a crystal that really has none."], "caution": "Some of these results are doubtful; see the notes after them.", "structure": {"cell": {"a": 5.037, "b": 5.186, "c": 6.509, "alpha": 60.9, "beta": 78.53, "gamma": 70.4}, "sites": [["Ni", "1a", 0, 0, 0], ["Ni", "2i", 0.2532, 0.1656, 0.3653], ["As", "2i", 0.3664, 0.375, 0.7745], ["O", "2i", 0.1731, 0.7247, 0.5902], ["O", "2i", 0.2011, 0.2281, 0.0426], ["O", "2i", 0.3185, 0.5993, 0.196], ["O", "2i", 0.3403, 0.1168, 0.6861]], "relaxed_in": "r²SCAN+U (U = 2.4 eV on Ni)", "starting_structure": "a calculated one from the Open Quantum Materials Database"}, "values": {"filled_shells": {"Ni 3d": {"electrons_per_atom": 8.2, "centre_eV": -2.6, "lower_mark_eV": -5.1, "upper_mark_eV": -0.8}, "As 4s": {"electrons_per_atom": 0.6, "centre_eV": -9.11, "lower_mark_eV": -9.4, "upper_mark_eV": -6.7}, "As 4p": {"electrons_per_atom": 1.2, "centre_eV": -5.34, "lower_mark_eV": -6.5, "upper_mark_eV": -2.4}, "O 2p": {"electrons_per_atom": 5.1, "centre_eV": -3.11, "lower_mark_eV": -6.6, "upper_mark_eV": -0.7}}, "shares_within_0.3_eV_of_the_valence_band_top_percent": {"O 2p": 66, "Ni 3d": 31, "the rest": 2}, "shares_within_0.3_eV_of_the_conduction_band_bottom_percent": {"As 4s": 17, "Ni 3d": 16, "O 2p": 16, "As 4p": 1, "the rest": 49}, "shares_of_the_highest_filled_state_percent": {"O 2p": 63, "Ni 3d": 33, "the rest": 3}, "shares_of_the_lowest_empty_state_percent": {"As 4s": 19, "O 2p": 14, "Ni 3d": 8, "As 4p": 1, "the rest": 58}}, "ground_state": {"method": "r²SCAN+U", "program": "our DFT code", "energy_above_hull_meV_per_atom": 59, "magnetic_order": "antiferromagnetic"}, "notes_on_the_results": {"notes": ["The rest of the states lies in shells that aren't named, such as most elements' outer s, or in no orbital, as between the atoms. At the conduction-band bottom it is so large that the named shells are a poor description. Most metals' empty p shells aren't projected on, so their neighbours' counts and shares take in part of that weight.", "The remaining notes are on the crystal's structure and ground state.", "The crystal lies 59 meV per atom above another structure of this formula, a measured one (COD 9007685) in space group Cmce."]}, "run_times": {"this_property": ["Our DFT code, r²SCAN+U single point with density of states (26 atoms, 90 k-points, 720-point k-mesh for the density of states, spin-polarised): 3.8 min on 16 vCPUs (AMD EPYC)."]}}